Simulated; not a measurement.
{"title": "SiH₂Br₂(g) → SiH₂Br* + Br*, at the two atoms of one dimer (bare Si and bare Si) on otherwise H-covered Si(001)-2×1", "sort": "dissociative adsorption", "process": "epitaxy on Si from the vapour, or its doping, pretreatment or contamination", "equation": "SiH₂Br₂(g) → SiH₂Br* + Br*", "surface": "H-covered Si(001)-2×1: rows of dimers, eight to a cell. Each dangling bond bears H, except at the reacting site. The site is the two atoms of one dimer (Si and Si), which are bare. What it costs to uncover a site isn't counted. In the equation, * marks a group on the surface.", "molecules": ["dibromosilane"], "series": [{"series": "dissociative adsorption, as the reaction changes (crystal: Si; face: (001)-2×1; cover of the other sites: H; at the two atoms of one dimer (bare Si and bare Si))", "what_changes": "the reaction", "here": "SiH₂Br₂(g) → SiH₂Br* + Br*"}, {"series": "dissociative adsorption, as the crystal changes (reaction: SiH₂Br₂(g) → SiH₂Br* + Br*; face: (001)-2×1; cover of the other sites: H; site: the two atoms of one dimer)", "what_changes": "the crystal", "here": "Si, at the two atoms of one dimer (bare Si and bare Si)"}, {"series": "dissociative adsorption, as the face changes (reaction: SiH₂Br₂(g) → SiH₂Br* + Br*; crystal: Si; cover of the other sites: H)", "what_changes": "the face", "here": "(001)-2×1, at the two atoms of one dimer (bare Si and bare Si)"}, {"series": "dissociative adsorption, as the cover of the other sites changes (reaction: SiH₂Br₂(g) → SiH₂Br* + Br*; crystal: Si; face: (001)-2×1; at the two atoms of one dimer (bare Si and bare Si))", "what_changes": "the cover of the other sites", "here": "H"}, {"series": "dissociative adsorption, as the site changes (reaction: SiH₂Br₂(g) → SiH₂Br* + Br*; crystal: Si; face: (001)-2×1; cover of the other sites: H)", "what_changes": "the site", "here": "at the two atoms of one dimer (bare Si and bare Si)"}], "method": {"slab": "The slab has 7 atomic layers, and was built at the bulk's r²SCAN+rVV10 lattice constants. Its lowest two layers are held, as is the underside's ending of H. The top's reconstruction and cover were chosen, and weren't tested against others. For this record DFT relaxed all but the 64 held atoms of the slab's 158 (Si₁₁₂H₄₆), in a periodic cell of 15.37 by 15.37 Å at 90° (2.36 nm²) that is 27.5 Å high. Any DFT that went into making the slab beforehand, as for its lattice constants, was done in our DFT code, another plane-wave PAW code.", "dft": "Plane-wave PAW DFT in VASP 6.6.1, with a cutoff of 500 eV, the single k-point (0.25, 0.25), Gaussian smearing of 0.02 eV and a dipole correction. Each gas is one molecule in a box, at the same cutoff. The PAW datasets are VASP's Br_GW, H_GW and Si, whose projectors are applied in real space on slabs. Structures were converged on r²SCAN+rVV10's own forces, to 0.03 eV/Å unless a doubt says otherwise, by our optimiser, in which a learned potential only chooses the next point. Each energy is then a single point from a fresh start, with its total moment held at a whole number. Where a closed shell on a slab had orbitals that polarise easily, or a narrow gap, a start with opposed moments was tried too, and a triplet if that won, if the gap was narrow or, in r²SCAN+rVV10, if one atom had filled and empty levels close together. A molecule with a small gap was tried at other total moments. Other methods began from r²SCAN+rVV10's moments, and on a slab kept an open shell's total. The lowest state is given, and that search can miss a lower one. The values in HSE06-D3(BJ), rev-vdW-DF2 and RPBE are such single points on r²SCAN+rVV10's structures, and not those methods' own minima or saddles. RPBE has no dispersion term, so can put a state that dispersion binds, as it does a large adsorbed molecule, far too high. Short launches in RPBE start each run, seed its spins, and print the charges of r²SCAN+rVV10's orbitals, which they then hold still. Their energies and forces, of which VASP can warn, aren't used.", "search": "Paths were searched with the potential PET-MAD (PET-MAD-S 1.6, learned from r²SCAN without spin), with D3(BJ) added. From 2 choices of reacting atoms it relaxed 112 poses with the bonds half made, tried to climb from 19 of them to saddles, and drove the bonds from 10 other starts, and found 9 paths, repeats included. 4 of the lowest paths were then tried in DFT. The record gives one that runs downhill from the gas if there is one, and otherwise the lowest, preferring those without side reactions. Each saddle has a negative curvature in DFT, and was followed down on both sides. A lower path, or another reaction altogether, may exist. Any barrier between the gas and the path's start wasn't searched for in DFT.", "clusters": "A value “on a cluster” is the slab's in HSE06-D3(BJ), plus the named method's less HSE06-D3(BJ)'s on H14Br2Si10, which is cut from each structure around the reacting atoms, with H on its 12 cut bonds. A gas is its own cluster. Those runs are PySCF's, all-electron and scalar-relativistic (X2C), with density fitting and no counterpoise correction. The functionals are in x2c-TZVPPall with added diffuse functions, and the VV10 and rVV10 terms are evaluated on densities that were converged without them. Whatever the cluster leaves out, such as most of a molecule's binding by dispersion, stays the hybrid's. As a test of the cut, the change from r²SCAN+rVV10 to HSE06-D3(BJ) in the reaction energy differs by 0.08 eV between cluster and slab, or 3% of that value. In six other cases, ωB97M-V's values on a cluster lay a mean 0.07 eV (6%) from its values on the whole slab in our DFT code, mostly binding more, and 0.19 eV (25%) for one adsorption.", "zero_point_terms": "They are harmonic, from the vibrations of 11 atoms at and around the reacting bonds, with all the others held. Each is for r²SCAN+rVV10's own states, and needn't suit a method whose value is between others. DFT's are from central differences of 0.03 Å, which soften the turning of an X–H, so that a free H₂'s or HF's reads up to about 200i cm⁻¹. "}, "known_errors": ["This sort of step missed our check against measurements. Against 3 measured activation energies of hydrides' and HCl's sticking on Si(001) and Ge(001), with zero-point terms added and the lowest of our mechanisms for each, r²SCAN+rVV10 was off by 0.33 eV on average (98% of their mean size), and too low in each. On the same structures the error was 0.26 eV (77%) in HSE06-D3(BJ), 0.21 eV (62%) in rev-vdW-DF2, 0.19 eV (57%) in RPBE. An apparent activation energy of sticking is only a rough measure of the saddle's energy from the gas. These checks, and any counts of repeated searches, are from calculations in our DFT code, another code. On our DFT code's structures for 81 cases, VASP's barriers and energies differed from that code's by a mean 0.016 eV in r²SCAN+rVV10 (1.4% of their mean size), by 0.009 eV or less in HSE06-D3(BJ) and RPBE (under 1%), and by 0.031 eV in rev-vdW-DF2 (3%). In the 38 quickest of 64 cases that were repeated whole, r²SCAN+rVV10's values differed by a median 0.013 eV (1%). But three of those searches ended with another path or site, and had values up to fourfold, or 1.5 eV, apart.", "In 94 random steps of this kind, a second search with two to four times the tries found a path more than 0.1 eV lower, or one with no barrier, in 6, where barriers averaged 1.0 eV. Six slower ones hadn't ended, and neither search can find a mechanism that wasn't among its routes.", "In our DFT code, a finer k-mesh moved barriers and reaction energies by under 0.01 eV on average (under 1%), and by 0.17 eV at most.", "Energies are electronic ones, extrapolated to no smearing, with no zero-point, thermal or entropy terms and no spin–orbit coupling. They hold for this slab and coverage, and the slab's size wasn't varied for this case."], "reacting_bonds": {"site_and_mechanism": "SiH₂Br goes to a surface Si atom and Br to the other", "bonds_to_form": ["Si159–Si11", "Br160–Si12"], "bonds_to_break": ["Si159–Br160"]}, "outcome": "One saddle was found on the path.", "values": [{"quantity": "barrier", "definition": "The energy of the saddle less that of the path's start.", "eV": {"r²SCAN+rVV10": 0.02, "HSE06-D3(BJ)": -0.01, "rev-vdW-DF2": 0.03, "RPBE": 0.04, "ωB97M-V on a cluster": 0.06}, "agreement": "The slab's 3 methods with dispersion lie on both sides of zero, and span 0.04 eV.", "zero_point_term_to_add_eV": {"r²SCAN+rVV10": -0.01}}, {"quantity": "saddle's energy from the gas", "definition": "The energy of the saddle less that of the reactants apart. It's negative where the saddle lies below the gas's level.", "eV": {"r²SCAN+rVV10": -0.48, "HSE06-D3(BJ)": -0.68, "rev-vdW-DF2": -0.51, "RPBE": 0.08, "ωB97M-V on a cluster": -0.56}, "agreement": "The slab's 3 methods with dispersion agree on the sign, and span 0.20 eV, or 42% of r²SCAN+rVV10's value. RPBE, without dispersion, has the opposite sign to r²SCAN+rVV10.", "zero_point_term_to_add_eV": {"r²SCAN+rVV10": 0.0}}, {"quantity": "reverse barrier", "definition": "The energy of the saddle less that of the path's end.", "eV": {"r²SCAN+rVV10": 2.12, "HSE06-D3(BJ)": 2.13, "rev-vdW-DF2": 1.95, "RPBE": 1.82, "ωB97M-V on a cluster": 2.14}, "agreement": "The slab's 3 methods with dispersion span 0.18 eV, or 8% of r²SCAN+rVV10's value.", "zero_point_term_to_add_eV": {"r²SCAN+rVV10": -0.02}}, {"quantity": "largest rise", "definition": "Each method's own largest rise from one state to a later one, between the reactants and the products, among the states that it calculated. In r²SCAN+rVV10 it's from the path's start to the saddle.", "eV": {"r²SCAN+rVV10": 0.02, "HSE06-D3(BJ)": 0.0, "rev-vdW-DF2": 0.03, "RPBE": 0.08, "ωB97M-V on a cluster": 0.06}, "agreement": "The slab's 3 methods with dispersion span 0.03 eV.", "zero_point_term_to_add_eV": {"r²SCAN+rVV10": -0.01}}, {"quantity": "adsorption energy", "definition": "The energy of the path's start less that of the reactants apart. It's negative where the gas binds, before it reacts. Only places near the reacting sites were searched.", "eV": {"r²SCAN+rVV10": -0.5, "HSE06-D3(BJ)": -0.67, "rev-vdW-DF2": -0.54, "RPBE": 0.04, "ωB97M-V on a cluster": -0.62}, "agreement": "The slab's 3 methods with dispersion agree on the sign, and span 0.17 eV, or 34% of r²SCAN+rVV10's value. RPBE, without dispersion, has the opposite sign to r²SCAN+rVV10.", "zero_point_term_to_add_eV": {"r²SCAN+rVV10": 0.01}}, {"quantity": "reaction energy", "definition": "The energy of the path's end less that of the reactants apart. It's negative where the step releases energy. The product is the minimum in which this path ends, and may not be the lowest.", "eV": {"r²SCAN+rVV10": -2.6, "HSE06-D3(BJ)": -2.81, "rev-vdW-DF2": -2.46, "RPBE": -1.75, "ωB97M-V on a cluster": -2.7}, "agreement": "The slab's 3 methods with dispersion agree on the sign, and span 0.35 eV, or 13% of r²SCAN+rVV10's value. RPBE, without dispersion, has the same sign as r²SCAN+rVV10.", "zero_point_term_to_add_eV": {"r²SCAN+rVV10": 0.02}}], "rate_constants": {"about": "log₁₀ of rates in s⁻¹ over one saddle at one site, by harmonic transition-state theory. Each takes its method's energies, and r²SCAN+rVV10's quantum vibrations of the atoms that the zero-point terms cover, with those under 50 cm⁻¹ raised to that. The spread is that of the methods with dispersion. It isn't the whole error, since tunnelling, other paths, anharmonic motion and the other atoms' entropy are left out. None is given where a barrier is too low for the theory, or from a molecule that the method binds by under 3kT. They haven't been checked against measurements, and aren't rates of growth or etching.", "tables": [{"of": "From the gas over the saddle. It's for a free site and an ideal gas at 1 Torr, and holds while adsorbed molecules mostly desorb again. None is given where they would mostly fill the site.", "rates": [{"celsius": 400, "log10_per_second": {"r²SCAN+rVV10": 3.7, "HSE06-D3(BJ)": null, "rev-vdW-DF2": 4.0, "RPBE": -0.4, "ωB97M-V on a cluster": 4.3}}, {"celsius": 600, "log10_per_second": {"r²SCAN+rVV10": 3.1, "HSE06-D3(BJ)": 4.3, "rev-vdW-DF2": 3.3, "RPBE": -0.1, "ωB97M-V on a cluster": 3.6}, "spread_in_decades": 1.2}, {"celsius": 800, "log10_per_second": {"r²SCAN+rVV10": 2.8, "HSE06-D3(BJ)": 3.7, "rev-vdW-DF2": 2.9, "RPBE": 0.2, "ωB97M-V on a cluster": 3.2}, "spread_in_decades": 0.9}, {"celsius": 1000, "log10_per_second": {"r²SCAN+rVV10": 2.6, "HSE06-D3(BJ)": 3.4, "rev-vdW-DF2": 2.7, "RPBE": 0.4, "ωB97M-V on a cluster": 2.9}, "spread_in_decades": 0.8}]}, {"of": "From the path's start over the saddle. The molecule can desorb instead, so this doesn't rank gases by how readily they react.", "rates": [{"celsius": 400, "log10_per_second": {"r²SCAN+rVV10": null, "HSE06-D3(BJ)": null, "rev-vdW-DF2": null, "RPBE": null, "ωB97M-V on a cluster": 11.6}}, {"celsius": 600, "log10_per_second": {"r²SCAN+rVV10": null, "HSE06-D3(BJ)": null, "rev-vdW-DF2": null, "RPBE": null, "ωB97M-V on a cluster": 11.7}}, {"celsius": 800, "log10_per_second": {"r²SCAN+rVV10": null, "HSE06-D3(BJ)": null, "rev-vdW-DF2": null, "RPBE": null, "ωB97M-V on a cluster": 11.7}}, {"celsius": 1000, "log10_per_second": {"r²SCAN+rVV10": null, "HSE06-D3(BJ)": null, "rev-vdW-DF2": null, "RPBE": null, "ωB97M-V on a cluster": 11.8}}]}, {"of": "Backwards from the path's end over the saddle.", "rates": [{"celsius": 400, "log10_per_second": {"r²SCAN+rVV10": -3.5, "HSE06-D3(BJ)": -3.6, "rev-vdW-DF2": -2.2, "RPBE": -1.3, "ωB97M-V on a cluster": -3.7}, "spread_in_decades": 1.5}, {"celsius": 600, "log10_per_second": {"r²SCAN+rVV10": 0.1, "HSE06-D3(BJ)": 0.1, "rev-vdW-DF2": 1.1, "RPBE": 1.8, "ωB97M-V on a cluster": 0.0}, "spread_in_decades": 1.1}, {"celsius": 800, "log10_per_second": {"r²SCAN+rVV10": 2.4, "HSE06-D3(BJ)": 2.3, "rev-vdW-DF2": 3.2, "RPBE": 3.8, "ωB97M-V on a cluster": 2.3}, "spread_in_decades": 0.9}, {"celsius": 1000, "log10_per_second": {"r²SCAN+rVV10": 4.0, "HSE06-D3(BJ)": 3.9, "rev-vdW-DF2": 4.6, "RPBE": 5.1, "ωB97M-V on a cluster": 3.9}, "spread_in_decades": 0.7}]}]}, "notes": ["In the potential, 2 of the 9 paths that were found reached the product with no saddle.", "HSE06-D3(BJ)'s exact exchange is on VASP's coarser grid (PRECFOCK = Fast). "], "states": {"about": "All of these are r²SCAN+rVV10's, unless a key names another method. An atom's number is its place in the cell, and a bonded neighbour is any atom within about 1.3 times the sum of the covalent radii, which at a saddle can be a mere contact. Energies count from the surface before the step, with any arriving gas far away. An imaginary wavenumber is from DFT's curvature along a direction that the optimiser's model gave, so its size is roughly a lower limit. Stiff vibrations are the harmonic ones above 1300 cm⁻¹, of the atoms around the reacting bonds alone. A slab's gap and edges are those of the whole thin slab at its k-points, surface states and underside included, so they aren't the material's own. Those points omit Γ, so they can overstate even the slab's gap, and serve only to compare states. Where a molecule has no bound empty level, its LUMO is a state of its box. The dipole is the whole cell's, and is positive where its positive end is on top. Bader's charges are left out where their basins were doubtful, and on a slab with covalent bonds between like atoms, where their signs can mislead. Hirshfeld's are on another scale, and are usually several times smaller. ", "in_order": [{"state": "the surface before the step", "is": "a minimum", "bonded_neighbours_Å": {"Si11": "Si12 2.30, Si23 2.38, Si27 2.38", "Si12": "Si11 2.30, Si28 2.33, Si24 2.33"}, "hirshfeld_charges_e": {"Si11": -0.09, "Si12": 0.09}, "gap_eV": {"r²SCAN+rVV10": 1.17, "HSE06-D3(BJ)": 1.56}, "band_edges_from_the_vacuum_eV": {"r²SCAN+rVV10": {"highest_filled": -5.15, "lowest_empty": -3.98}, "HSE06-D3(BJ)": {"highest_filled": -5.34, "lowest_empty": -3.78}}, "dipole_e_Å": 0.15}, {"state": "the arriving gas", "is": "a molecule of SiH₂Br₂", "lengths_Å": {"Si159–Br160": 2.2}, "stiff_vibrations_per_cm": [2254, 2270], "bonded_neighbours_Å": {"Si159": "H162 1.47, H163 1.47, Br160 2.20, Br161 2.20", "Br160": "Si159 2.20"}, "hirshfeld_charges_e": {"Si159": 0.31, "Br160": -0.09}, "homo_lumo_gap_eV": {"r²SCAN+rVV10": 6.38, "HSE06-D3(BJ)": 7.02}}, {"state": "the path's start", "is": "a minimum", "energy_eV": -0.5, "lengths_Å": {"Si159–Si11": 3.52, "Br160–Si12": 2.69, "Si159–Br160": 2.28}, "stiff_vibrations_per_cm": [2279, 2317], "bonded_neighbours_Å": {"Si11": "Si12 2.37, Si27 2.39, Si23 2.39", "Si12": "Si28 2.34, Si24 2.34, Si11 2.37, Br160 2.69", "Si159": "H163 1.47, H162 1.47, Br161 2.21, Br160 2.28", "Br160": "Si159 2.28, Si12 2.69"}, "hirshfeld_charges_e": {"Si11": -0.11, "Si12": 0.07, "Si159": 0.31, "Br160": 0.06}, "gap_eV": {"r²SCAN+rVV10": 1.55, "HSE06-D3(BJ)": 1.96}, "dipole_e_Å": 0.43}, {"state": "the saddle", "is": "a saddle", "energy_eV": -0.48, "lengths_Å": {"Si159–Si11": 3.12, "Br160–Si12": 2.55, "Si159–Br160": 2.32}, "angles_deg": {"Br160–Si159–Si11": 83, "Si159–Br160–Si12": 98}, "stiff_vibrations_per_cm": [2276, 2326], "bonded_neighbours_Å": {"Si11": "Si12 2.37, Si27 2.38, Si23 2.38", "Si12": "Si28 2.34, Si24 2.34, Si11 2.37, Br160 2.55", "Si159": "H163 1.46, H162 1.46, Br161 2.25, Br160 2.32", "Br160": "Si159 2.32, Si12 2.55"}, "hirshfeld_charges_e": {"Si11": -0.1, "Si12": 0.07, "Si159": 0.29, "Br160": 0.08}, "gap_eV": {"r²SCAN+rVV10": 1.65, "HSE06-D3(BJ)": 2.06}, "dipole_e_Å": 0.21}, {"state": "the path's end", "is": "a minimum", "energy_eV": -2.6, "lengths_Å": {"Si159–Si11": 2.33, "Br160–Si12": 2.25, "Si159–Br160": 4.04}, "stiff_vibrations_per_cm": [2204, 2218], "bonded_neighbours_Å": {"Si11": "Si159 2.33, Si23 2.36, Si27 2.36, Si12 2.41", "Si12": "Br160 2.25, Si28 2.35, Si24 2.35, Si11 2.41", "Si159": "H162 1.48, H163 1.48, Br161 2.23, Si11 2.33", "Br160": "Si12 2.25"}, "hirshfeld_charges_e": {"Si11": -0.01, "Si12": 0.08, "Si159": 0.21, "Br160": -0.08}, "gap_eV": {"r²SCAN+rVV10": 1.96, "HSE06-D3(BJ)": 2.4}, "dipole_e_Å": -0.05}]}, "structures": {"about": "Positions in Å of the reacting groups and the atoms that hold them, with the vacuum along +z. The slab is periodic in its plane, so two bonded atoms may be printed a cell apart. The minima and saddles are r²SCAN+rVV10's.", "the path's start": "Si11 8.24 7.69 15.24; Si12 10.54 7.69 14.66; Si23 7.81 5.83 13.80; Si24 11.42 5.73 13.73; Si27 7.81 9.54 13.80; Si28 11.42 9.64 13.73; Si159 9.90 7.87 18.34; Br160 11.77 7.68 17.05; Br161 10.67 8.02 20.41; H162 9.24 9.12 17.97; H163 9.15 6.62 18.19", "the saddle": "Si11 8.27 7.69 15.20; Si12 10.58 7.69 14.69; Si23 7.80 5.82 13.79; Si24 11.43 5.73 13.74; Si27 7.80 9.55 13.79; Si28 11.43 9.65 13.73; Si159 9.30 7.78 18.14; Br160 11.38 7.69 17.11; Br161 10.02 7.86 20.26; H162 8.67 9.08 17.91; H163 8.62 6.48 18.02", "the path's end": "Si11 8.40 7.69 14.97; Si12 10.81 7.69 14.93; Si23 7.78 5.76 13.78; Si24 11.42 5.75 13.76; Si27 7.80 9.61 13.75; Si28 11.43 9.63 13.74; Si159 7.62 7.93 17.15; Br160 11.65 7.73 17.02; Br161 8.11 6.15 18.41; H162 8.22 9.12 17.80; H163 6.14 8.08 17.15"}, "run_times": ["relaxations with the learned potential PET-MAD and D3(BJ) (158 atoms): 69 s on 8 vCPUs (AMD EPYC).", "search for the step's paths with the learned potential PET-MAD and D3(BJ) (163 atoms): 3,661 s on 16 vCPUs (AMD EPYC).", "single points of a molecule or a capped cluster in HSE06-D3(BJ), ωB97M-V, r²SCAN+rVV10, in a triple-zeta basis, in PySCF, 2 runs (5 to 21 atoms): 51 to 269 s each on 8 vCPUs (AMD EPYC).", "single points of a molecule or a capped cluster in HSE06-D3(BJ), ωB97M-V, r²SCAN+rVV10, in a triple-zeta basis, in PySCF, 3 runs (26 atoms): 345 to 446 s each on 16 vCPUs (Intel Xeon)."]}